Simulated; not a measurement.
{"formula": "Sr2PdCu2", "space_group": "C2/c", "property": "plasma frequency and Fermi velocity", "method": {"name": "r²SCAN", "program": "The DFT code and BoltzTraP2 26.3.1", "known_error": "In our tests on 28 metals, its plasma frequencies missed the measured ones by 13% in the median and were mostly too high, most of all in the magnets Fe and FeSn, at 1.7 and 2.6 times the measured."}, "notes": ["BoltzTraP2 interpolated the bands from 1957 irreducible k-points. The sums over the Fermi surface are at 300 K, without spin–orbit coupling. The plasma frequency is Drude's, unscreened. All electrons are taken to have one mean free path λ, which isn't calculated. Correlations that make electrons heavier are left out."], "values": {"plasma_frequency_eV": 3.11, "rms_fermi_velocity_1e5_m_per_s": 4.21, "resistivity_times_mean_free_path_1e-16_ohm_m2": 23.4, "lowest_plasma_frequency_eV": 2.63, "highest_plasma_frequency_eV": 3.7, "resistivity_times_mean_free_path_along_best_axis_1e-16_ohm_m2": 17.8, "resistivity_times_mean_free_path_along_worst_axis_1e-16_ohm_m2": 29.7}, "structure": {"cell": {"a": 9.302, "b": 5.796, "c": 8.675, "beta": 102.06}, "sites": [["Sr", "8f", 0.1547, 0.1236, 0.1551], ["Pd", "4e", 0, 0.6156, 0.25], ["Cu", "8f", 0.1227, 0.3768, 0.505]], "relaxed_in": "r²SCAN", "starting_structure": "a calculated one from the Alexandria database"}, "ground_state": {"method": "r²SCAN", "program": "dft", "energy_above_hull_meV_per_atom": 90, "magnetic_order": "none"}, "notes_on_the_results": {"notes": ["The plasma frequency is 3.70 eV at 20° from [10−1], 2.91 at 16° from [101] and 2.63 along b, with a root mean square of 3.11. On their own k-mesh, these sums have 0.48 states per eV and atom at the Fermi level.", "The resistivity times λ is 17.8 × 10⁻¹⁶ Ω m² at 17° from c, 25.9 at 17° from the normal to the bc plane and 29.7 along b, with a harmonic mean of 23.4."]}, "run_times": {"this_property": ["r²SCAN single point with band energies, 8 runs (10 atoms, 196 k-points): from 16 s (bands at 270 k-points) to 41 s (bands at 320 k-points) on 16 vCPUs (Intel Xeon), summing to 3.6 min.", "BoltzTraP2, band interpolation and Boltzmann transport, 4 runs (10 atoms): from 3 s (5 bands, 113 irreducible k-points) to 15 s (6 bands, 1,957 irreducible k-points) on 4 vCPUs (Intel Xeon), summing to 27 s.", "Together these used 59 vCPU-minutes."]}}